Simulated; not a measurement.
{"formula": "Ca3RhZn8", "space_group": "R3m", "property": "plasma frequency and Fermi velocity", "method": {"name": "r²SCAN", "program": "The DFT code and BoltzTraP2 26.3.1", "known_error": "In our tests on 28 metals, its plasma frequencies missed the measured ones by 13% in the median and were mostly too high, most of all in the magnets Fe and FeSn, at 1.7 and 2.6 times the measured."}, "notes": ["BoltzTraP2 interpolated the bands from 728 irreducible k-points. The sums over the Fermi surface are at 300 K, without spin–orbit coupling. The plasma frequency is Drude's, unscreened. All electrons are taken to have one mean free path λ, which isn't calculated. Correlations that make electrons heavier are left out."], "structure": {"cell": {"a": 5.292, "c": 25.952}, "sites": [["Ca", "3a", 0, 0, 0], ["Ca", "3a", 0, 0, 0.1276], ["Ca", "3a", 0, 0, 0.5123], ["Rh", "3a", 0, 0, 0.6312], ["Zn", "3a", 0, 0, 0.3164], ["Zn", "3a", 0, 0, 0.8157], ["Zn", "9b", 0.1681, 0.8319, 0.9036], ["Zn", "9b", 0.1707, 0.8293, 0.3955]], "relaxed_in": "r²SCAN", "starting_structure": "a calculated one from the Alexandria database"}, "values": {"plasma_frequency_eV": 3.38, "rms_fermi_velocity_1e5_m_per_s": 4.37, "resistivity_times_mean_free_path_1e-16_ohm_m2": 20.2, "lowest_plasma_frequency_eV": 3.37, "highest_plasma_frequency_eV": 3.42, "resistivity_times_mean_free_path_along_best_axis_1e-16_ohm_m2": 20.2, "resistivity_times_mean_free_path_along_worst_axis_1e-16_ohm_m2": 20.2}, "ground_state": {"method": "r²SCAN", "program": "dft", "energy_above_hull_meV_per_atom": 101, "magnetic_order": "none"}, "notes_on_the_results": {"notes": ["The plasma frequency is 3.37 eV in the ab plane and 3.42 along c, with a root mean square of 3.38. On their own k-mesh, these sums have 0.40 states per eV and atom at the Fermi level."]}, "run_times": {"this_property": ["r²SCAN single point with band energies (12 atoms, 256 k-points, bands at 48 k-points): 23 s on 4 vCPUs (AMD EPYC).", "r²SCAN single point with band energies, 6 runs (12 atoms, 256 k-points): from 28 s (bands at 132 k-points) to 45 s (bands at 320 k-points) on 16 vCPUs, summing to 3.2 min.", "BoltzTraP2, band interpolation and Boltzmann transport, 4 runs (12 atoms, 7 bands): from 4 s (48 irreducible k-points) to 8 s (728 irreducible k-points) on 4 vCPUs (AMD EPYC), summing to 21 s.", "Together these used 54 vCPU-minutes."]}}